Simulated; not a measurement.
{"formula": "Rh", "space_group": "Fm-3m", "property": "sound speeds, the Debye temperature, and rough estimates of the thermal conductivity", "method": {"name": "Christoffel's equation for sound, starting from the crystal as relaxed in vdW-DF2", "program": "VASP 6.6.1", "run_in": "vdW-DF2", "by_quantity": ["Debye temperature, longitudinal speed of sound, transverse speed of sound: vdW-DF2, from the elastic constants"], "in_general": "The elastic constants, from strained cells in the ground state's own method, give the speeds and the Debye temperature. Cahill's model gives the conductivity of a glass, and Slack's formula a rough one for the crystal, with no scattering calculated and the anharmonicity guessed from Poisson's ratio. In our test on 51 measured crystals, with r²SCAN's elastic constants, Slack's was typically off by a factor of 2.6, either way. The ground state's own program gives the stresses. Our own scripts fit the elastic constants to them, and apply the published formulas."}, "values": {"longitudinal_sound_speed_of_a_polycrystal_in_km/s": 5.51, "shear_sound_speed_of_a_polycrystal_in_km/s": 3.13, "Debye_mean_of_the_sound_speeds_in_km/s": 3.47, "highest_sound_speed_in_any_direction_in_km/s": 5.74, "lowest_sound_speed_in_any_direction_in_km/s": 2.74, "acoustic_impedance_of_a_polycrystal_in_MRayl": 61.3, "Debye_temperature_from_the_elastic_constants_in_K": 415, "least_lattice_thermal_conductivity_at_300_K_by_Cahill's_model_in_W/(m_K)": 0.94, "lattice_thermal_conductivity_at_300_K_by_Slack's_formula_in_W/(m_K)": null}, "structure": {"cell": {"a": 3.947}, "sites": [["Rh", "4a", 0, 0, 0]], "relaxed_in": "vdW-DF2", "starting_structure": "a measured one from the Crystallography Open Database"}, "notes_on_the_results": {"notes": ["Sound, from the elastic constants by VASP's vdW-DF2: in a polycrystal 5.51 km/s lengthwise and 3.13 in shear, from a bulk modulus of 192 GPa, a shear modulus of 109 GPa and a density of 11.12 g/cm³. Its acoustic impedance is 61.3 MRayl.", "The three waves' speeds in km/s are 5.23, 3.42 and 3.42 along a. Over all directions they range from 2.74 to 5.74.", "Debye temperature: 415 K, from a mean speed of 3.47 km/s, which is over the single crystal's directions and weights the slowest waves most.", "Cahill's model gives 0.94 W/(m K) at 300 K for the conductivity that its lattice would have as a glass, which is roughly the least that it could have.", "In vdW-DF2 it is a metal, whose electrons carry and scatter heat, so Slack's estimate is left out."]}, "run_times": {"this_calculation": ["The learned potential PET-OMat, finite-difference Hessian to precondition DFT's relaxation, 2 runs (1 atom): 1 s each on 4 vCPUs.", "VASP, vdW-DF2 relaxation in a fixed cell for the elastic constants, 2 runs (1 atom, 29×29×29 k-mesh, 1 step): 54 to 94 s each on 16 vCPUs.", "Together these used 40 vCPU-minutes."]}}